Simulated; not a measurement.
{"formula": "Eu3NpO7", "space_group": "P-1", "property": "Bader charges", "method": {"name": "r²SCAN, with Bader's analysis of the density", "program": "our DFT code", "known_error": "In our tests on over 100 crystals, our DFT code's and VASP's mean charges of an element differed by 0.01 e in the median, and by about 0.3 e at most, in perchlorates, where our DFT code's match a calculation with all the electrons."}, "notes": ["Sites are numbered by element in the order of the structure's list, and are given only where an element's atoms differ by 0.05 e or more.", "A Bader charge is not an oxidation state: in a salt it's usually smaller, and in an alloy it also counts how the atoms share the space.", "Our own script averages the atoms' charges, and gives any maximum of the density on a bond between two like atoms of a non-metal or metalloid to those atoms.", "Electrons between the atoms, as in an electride, count as an atom's unless the density has a maximum there.", "The values leave out spin–orbit coupling.", "The remaining notes are on the crystal's structure and ground state.", "r²SCAN can make the volume of a compound of divalent Eu 5% too small. It also binds trivalent Eu too weakly, by about 0.6 eV for each Eu atom beyond its usual error, in our test against measurement.", "A partly filled 5f shell has several states in r²SCAN, and a calculation can end in one that is up to 0.1 eV per atom above the lowest, with another gap and another ranking of the magnetic orders.", "The ground state's moments on neptunium are the spins alone, without the orbital moments that spin–orbit coupling brings. The real moments on neptunium, and their order, may be quite different, or they may vanish.", "r²SCAN can give a metal moments that are too large, or that the real one lacks, and can choose the wrong order."], "caution": "The crystal's structure or ground state is in some doubt; see the notes after the results.", "values": {"mean_charges_e": {"Eu": 1.96, "Np": 2.77, "O": -1.23}, "charges_of_unlike_sites_e": {"O1": -1.17, "O2": -1.2, "O3": -1.21, "O4": -1.14, "O5": -1.22, "O6": -1.37, "O7": -1.34}, "mean_basin_volumes_Å3": {"Eu": 16.2, "Np": 14.4, "O": 14.6}}, "structure": {"cell": {"a": 6.592, "b": 6.651, "c": 7.978, "alpha": 89.69, "beta": 72.7, "gamma": 81.81}, "sites": [["Eu", "2i", 0.003, 0.5389, 0.2482], ["Eu", "2i", 0.4656, 0.2772, 0.3803], ["Eu", "2i", 0.4837, 0.2626, 0.8864], ["Np", "1a", 0, 0, 0], ["Np", "1b", 0, 0, 0.5], ["O", "2i", 0.0604, 0.2842, 0.0175], ["O", "2i", 0.0669, 0.29, 0.4536], ["O", "2i", 0.0937, 0.8867, 0.2251], ["O", "2i", 0.3078, 0.9336, 0.4722], ["O", "2i", 0.3281, 0.9368, 0.8795], ["O", "2i", 0.3566, 0.4345, 0.6659], ["O", "2i", 0.3603, 0.4481, 0.1554]], "relaxed_in": "r²SCAN", "starting_structure": "a guess, made by putting other elements into another crystal's structure, and relaxing or resizing it with learned potentials"}, "ground_state": {"method": "r²SCAN", "program": "our DFT code", "energy_above_hull_meV_per_atom": 0, "magnetic_order": "ferrimagnetic"}, "notes_on_the_results": {"notes": ["The remaining notes are on the crystal's structure and ground state.", "Its Eu has a moment of about 6 μB, which marks it as trivalent, or nearly so. The real trivalent ion has no moment in its ground state, since its orbital moment, which is left out here, cancels its spin. r²SCAN also puts its one empty majority-spin 4f level at or just above the Fermi level, which closes any real gap or makes it far too narrow.", "The ground state's Fermi level lies less than 0.1 eV above a gap of about 0.3 eV, with 2 electrons between them for every 22 atoms. r²SCAN puts europium's filled 4f states too high, which often closes a gap, and then makes its magnetic order unreliable. In that functional the crystal's electrons nearly fill whole bands, so the real one may well be a semiconductor. r²SCAN puts the filled 5f levels of neptunium too high and the empty ones too low, which can close a gap, and then makes its magnetic order unreliable. Such salts are usually insulators, so the real crystal may well have a gap."]}, "run_times": {"this_property": ["Our DFT code, r²SCAN single point with Bader charges (22 atoms, 320 k-points, spin-polarised): 9.6 min on 16 vCPUs (Intel Xeon)."]}}